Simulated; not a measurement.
{"formula": "GaS", "space_group": "P6_3/mmc", "property": "point defect", "of": {"defect": "Ga vacancy"}, "method": {"name": "HSE06 supercell at one k-point, with the atoms held where r²SCAN+rVV10 left them after a search in PBEsol, and corrected for its size", "program": "VASP 6.6.1, with our DFT code for the band gap and the permittivities, and pydefect 0.10.1 for the correction", "known_error": "This sort of defect wasn't checked systematically, but donors' levels deeper than 0.1 eV were 0.3 eV from measured ones on average, and anion vacancies' 0.5 eV."}, "notes": ["Charges from +3 to −3 were calculated, in a supercell of 56 atoms whose images lie 9.5 Å apart. There, at one mean-value k-point, away from Γ, VASP relaxed 22 defect structures with PBEsol, and then, with r²SCAN+rVV10, the best at each charge that the defect held. A relaxation stops, often at its first step in the second functional, once it is predicted to gain under 4 meV more in the first or 8 meV in the second, and that gain is counted. One that runs out of steps may have up to 50 meV left. The size correction (after Kumagai and Oba) uses a static permittivity of 5.3 to 9.4 by axis.", "Only the nearest neighbours are listed, so longer bonds may be left out.", "The remaining notes are on the crystal's structure and ground state.", "The gap in r²SCAN+rVV10 is typically 20 to 30% too narrow, by our tests."], "caution": "Some of these results are doubtful; see the notes after them.", "structure": {"cell": {"a": 3.579, "c": 15.566}, "sites": [["Ga", "4f", "1/3", "2/3", 0.1717], ["S", "4f", "1/3", "2/3", 0.6029]], "relaxed_in": "r²SCAN+rVV10", "starting_structure": "a measured one from the Crystallography Open Database"}, "values": {"host_band_gap_eV": 2.33, "stable_charges": [0, -1], "further_charges_may_be_stable": true, "transition_levels": [{"charges": "0/-1", "above_valence_band_eV": 0.24, "below_conduction_band_eV": 2.1}]}, "ground_state": {"method": "r²SCAN+rVV10", "program": "our DFT code", "energy_above_hull_meV_per_atom": 0, "magnetic_order": "none"}, "notes_on_the_results": {"notes": ["VASP then ran HSE06 on five of the defect's structures and on the perfect cell, with the atoms held. Those are the states that were stable in r²SCAN or might become so, and the hybrid hasn't tested any other charge. The valence-band top is the perfect cell's highest level, moved by r²SCAN's step from its k-point to the true top, and the gap of 2.3 eV is HSE06's by our DFT code.", "As the Fermi level rises through the gap, the defect's charge goes from 0 to −1. (0/−1) lies 0.24 eV above the valence-band top and 2.10 eV below the conduction-band bottom. No positive state was found to be stable in the gap (though the crossing (+1/0) lies only 0.10 eV inside the valence band).", "Counting from the valence-band top, the study from r²SCAN+rVV10's energies, in the same gap, has (0/−1) at 0.32 eV; (−1/−3) at 2.30 eV.", "At a charge of 0, with one unpaired electron and 55% of the atoms' spin on five S and one Ga, one S atom nearby moves 1.1 Å towards the site, and then has 3 Ga at 2.39 Å. At a charge of −1, one S atom nearby moves 1.1 Å towards the site, and then has 3 Ga at 2.38 to 2.41 Å, while one other S atom moves 0.6 Å towards the site.", "The study in r²SCAN has these doubts, which the hybrid hasn't tested. Two or more of the vacancy's holes can bond the anions around it in many ways, and the search began from few of those. In our tests on cations' vacancies a wider one lowered some states by over 1 eV, and changed the stable charges of 25 of 38, mostly by adding a positive one low in the gap. So at the charges that hold that many holes the energy may be too high, and a stable charge or a level may be missing or wrong."]}, "run_times": {"this_property": ["Our DFT code, r²SCAN single point, 2 runs (8 atoms): 5 s (98 k-points) and 7 s (363 k-points) on 4 vCPUs (AMD EPYC).", "Our DFT code, r²SCAN single point with band energies, 3 runs (8 atoms): from 6 s (98 k-points, bands at 8 k-points) to 8 s (98 k-points, bands at 53 k-points) on 4 vCPUs (AMD EPYC), summing to 21 s.", "Our DFT code, HSE06 single point with band energies (8 atoms, 98 k-points, bands at 2 k-points): 27 s on 16 vCPUs (AMD EPYC).", "Our DFT code, r²SCAN DFPT Γ-point phonons, permittivity and Born charges with their ground state (8 atoms, 128 k-points, further k-points of its own for the field's response): 23 s on 16 vCPUs (AMD EPYC).", "pydefect, finite-size charge corrections, 28 runs: 2 to 4 s each on 4 vCPUs, summing to 75 s.", "Its runs, timed or not, include those on the perfect crystal, and the semilocal search for the defect's structures."]}}